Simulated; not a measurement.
{"formula": "CdSiP2", "space_group": "I-42d", "property": "relaxed structure and ground state", "method": {"name": "PBE", "program": "VASP 6.6.1", "in_general": "The crystal is relaxed with density functional theory in VASP, a plane-wave PAW code, using PBE, a GGA functional, with spin. DFT starts from a learned potential's guess (PET-MAD or PET-OMat) where that lies near the starting structure, and from the starting structure too where the guess goes far. A few collinear magnetic orders are tried wherever a moment survives, and the relaxation keeps the starting symmetry unless such an order lowers it. All this is at 0 K, for perfectly ordered crystals, without zero-point energy, spin–orbit coupling, a Hubbard U or long-range dispersion forces. VASP gives the energies, forces and stresses, and our own optimiser moves the atoms and the cell, with the stress corrected for the finite cutoff."}, "values": {"volume_Å3_per_atom": 21.65, "density_g_per_cm3": 3.88, "formation_energy_eV_per_atom": -0.227, "band_gap_eV": 1.43, "least_direct_gap_eV": 1.43, "magnetic_order": "none"}, "structure": {"cell": {"a": 5.72, "c": 10.588}, "sites": [["Cd", "4a", 0, 0, 0], ["Si", "4b", 0, 0, 0.5], ["P", "8d", 0.2956, 0.25, 0.125]], "relaxed_in": "PBE", "starting_structure": "a calculated one from the Open Quantum Materials Database", "before_relaxation": {"space_group": "I-42d", "cell": {"a": 5.714, "c": 10.494}, "sites": [["Cd", "4a", 0, 0, 0], ["Si", "4b", 0, 0, 0.5], ["P", "8d", 0.296, 0.25, 0.125]]}}, "notes_on_the_results": {"notes": ["Relaxed CdSiP₂: space group I-42d, 8 atoms in the primitive cell, 21.65 Å³ per atom, 3.88 g/cm³", "Neighbours: Cd has 4 P at 2.58 Å [CdP₄ tetrahedron, angles 105 to 118°]. Si has 4 P at 2.27 Å [SiP₄ tetrahedron]. P has 2 Si at 2.27 Å (118° apart) and 2 Cd at 2.58 Å. The shortest Cd–Cd distance is 3.90 Å, Cd–Si 3.90 Å and Si–Si 3.90 Å.", "Formation energy: −0.227 eV per atom, from hcp Cd (space group P6_3/mmc), Si (space group Fd-3m) and black P (space group Cmce; measured enthalpies start from red P or else from white P, which lies higher).", "Magnetism: no moments survive from a start with parallel spins.", "Band gap (PBE): 1.43 eV, direct, at Γ."]}, "run_times": {"this_calculation": ["VASP, PBE single point, 2 runs (8 atoms): 28 s (147 k-points) and 39 s (32 k-points, spin-polarised, light settings) on 16 vCPUs (AMD EPYC).", "The learned potential PET-OMat, finite-difference Hessian to precondition DFT's relaxation (8 atoms): 7 s on 4 vCPUs (AMD EPYC).", "VASP, PBE relaxation (8 atoms, 32 k-points, 2 steps): 29 s on 16 vCPUs (AMD EPYC).", "VASP, PBE single point with band energies (8 atoms, 75 k-points, bands at 49 k-points): 62 s on 16 vCPUs (AMD EPYC).", "Together these used 43 vCPU-minutes."]}}